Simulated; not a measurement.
{"formula": "BaCuFeF7", "space_group": "Cc", "property": "Bader charges", "method": {"name": "r²SCAN+U (U = 3 eV on Cu and 2.5 eV on Fe), with Bader's analysis of the density", "program": "our DFT code", "known_error": "In our tests on over 100 crystals, our DFT code's and VASP's mean charges of an element differed by 0.01 e in the median, and by about 0.3 e at most, in perchlorates, where our DFT code's match a calculation with all the electrons."}, "notes": ["A Bader charge is not an oxidation state: in a salt it's usually smaller, and in an alloy it also counts how the atoms share the space.", "Our own script averages the atoms' charges, and gives any maximum of the density on a bond between two like atoms of a non-metal or metalloid to those atoms.", "The remaining notes are on the crystal's structure and ground state.", "A real form can lie above another if it is made at high pressure or temperature. DFT can also misrank two forms, as r²SCAN puts rutile above anatase, and hcp Co above bcc.", "In our tests on five chlorides and bromides, the gap in r²SCAN with a U was up to 1.5 eV too narrow. We have tested no fluoride, whose gap may be several eV too narrow.", "r²SCAN+U can choose the wrong magnetic order, or give one to a crystal that really has none.", "Where Cu is beyond divalent, the gap and the moments can be false: r²SCAN with a U gave both to LaCuO₃, whose films are paramagnetic metals (Wang et al., arXiv:2504.07369, 2025)."], "values": {"mean_charges_e": {"Ba": 1.78, "Cu": 1.44, "Fe": 2.14, "F": -0.76}, "mean_basin_volumes_Å3": {"Ba": 23.4, "Cu": 9.0, "Fe": 7.2, "F": 13.2}}, "structure": {"cell": {"a": 10.717, "b": 10.019, "c": 5.611, "beta": 118.92}, "sites": [["Ba", "4a", 0, 0.1832, 0], ["Cu", "4a", 0.1893, 0.4047, 0.6273], ["Fe", "4a", 0.3138, 0.111, 0.8549], ["F", "4a", 0.0092, 0.3176, 0.5199], ["F", "4a", 0.1265, 0.4249, 0.2321], ["F", "4a", 0.1309, 0.0449, 0.753], ["F", "4a", 0.2634, 0.2758, 0.9741], ["F", "4a", 0.2649, 0.2003, 0.5204], ["F", "4a", 0.3725, 0.4592, 0.7262], ["F", "4a", 0.3728, 0.0458, 0.2294]], "relaxed_in": "r²SCAN+U (U = 3 eV on Cu and 2.5 eV on Fe)", "starting_structure": "a calculated one from the Open Quantum Materials Database"}, "ground_state": {"method": "r²SCAN+U", "program": "our DFT code", "energy_above_hull_meV_per_atom": 11, "magnetic_order": "antiferromagnetic"}, "notes_on_the_results": {"notes": ["The remaining notes are on the crystal's structure and ground state.", "The crystal lies 11 meV per atom above another structure of this formula, one from the Materials Project in space group C2."]}, "run_times": {"this_property": ["Our DFT code, r²SCAN+U single point with Bader charges (40 atoms, 84 k-points, spin-polarised): 3.5 min on 16 vCPUs (AMD EPYC)."]}}